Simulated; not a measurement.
{"formula": "LaMg14Ni", "space_group": "Amm2", "property": "orbital make-up of the electronic states", "method": {"name": "r²SCAN, with Löwdin's projections of the states", "program": "our DFT code", "known_error": "In our tests on 61 crystals, our DFT code and VASP agreed within 0.05 eV on a centre and 1 point on a share nine times in ten, but another choice of orbitals often changes a share by 10 to 60% of itself, and typically moves a centre by 0.1 eV, or by 0.3 for an early metal's d and 0.7 for a metal's p."}, "notes": ["Our DFT code projects the states on free atoms' orbitals, made orthogonal by Löwdin's method, and our own script averages over energy, so counts and shares are approximate.", "A shell's centre is the mean energy of the middle 80% of its filled states, over all its element's atoms, and its marks are the means around their 10% and 90% points. Its count includes its share of the bonds, so a formally empty shell has one too.", "Energies are from the Fermi level, and states are counted down to −12 eV, or −17 for La 5d. A shell may have gaps between its marks, so its centre is a mean and needn't be a level. Weight in a distant band can pull a mark far out, and the centre too.", "Densities of states are of both spins, and are converged to about 5%, except beside narrow peaks and in dips. Those at the Fermi level are averaged over about 0.1 eV, so beside a steep edge they take in its tail.", "The d shell of La is wide enough to take in part of the neighbours' states, so its weight in the filled states and at the Fermi level can be too high.", "The f shell of La is empty in the free atom, so its count is mixed in from other states, and its weight in the filled states and at the Fermi level depends much on the projection."], "caution": "Some of these results are doubtful; see the notes after them.", "values": {"filled_shells": {"La 5d": {"electrons_per_atom": 3.5, "centre_eV": -1.53, "lower_mark_eV": -3.6, "upper_mark_eV": -0.3}, "La 4f": {"electrons_per_atom": 0.1, "centre_eV": -1.15, "lower_mark_eV": -2.4, "upper_mark_eV": -0.2}, "Ni 3d": {"electrons_per_atom": 9.1, "centre_eV": -1.46, "lower_mark_eV": -2.0, "upper_mark_eV": -0.8}}, "states_at_the_fermi_level_per_eV_per_atom": 0.45, "mean_states_per_eV_per_atom_in_ranges_from_the_fermi_level": {"−1.5 to 0 eV": 0.61, "−0.3 to 0 eV": 0.41, "0 to 0.3 eV": 0.48, "0 to 1.5 eV": 0.49}, "shares_at_the_fermi_level_percent": {"La 5d": 22, "Ni 3d": 7, "La 4f": 1, "the rest": 71}, "states_at_the_fermi_level_per_eV_per_atom_of_its_element": {"La 5d": 1.56, "La 4f": 0.075, "Ni 3d": 0.47}}, "structure": {"cell": {"a": 10.229, "b": 6.081, "c": 11.806}, "sites": [["La", "2a", 0, 0, 0], ["Mg", "2b", 0.5, 0, 0.0257], ["Mg", "2b", 0.5, 0, 0.5164], ["Mg", "4c", 0.2019, 0, 0.3887], ["Mg", "4c", 0.268, 0, 0.8589], ["Mg", "4d", 0, 0.2374, 0.7464], ["Mg", "4e", 0.5, 0.2448, 0.2703], ["Mg", "8f", 0.2515, 0.2464, 0.6178], ["Ni", "2a", 0, 0, 0.5523]], "relaxed_in": "r²SCAN", "starting_structure": "a calculated one from the Alexandria database"}, "ground_state": {"method": "r²SCAN", "program": "our DFT code", "energy_above_hull_meV_per_atom": 118, "magnetic_order": "none"}, "notes_on_the_results": {"notes": ["Within 1.5 eV of the Fermi level the density of states, per eV and atom and averaged over about 0.1 eV, is highest (1.07) at the lower end of that range. Within 1.5 eV of the Fermi level it is lowest (0.38) at −0.20 eV.", "The rest of the states lies in shells that aren't named, such as most elements' outer s, or in no orbital, as between the atoms. At the Fermi level it is so large that the named shells are a poor description. Most metals' empty p shells aren't projected on, so their neighbours' counts and shares take in part of that weight.", "The remaining notes are on the crystal's structure and ground state.", "Learned potentials relaxed some other structures of this formula and put them higher, and DFT didn't calculate them, so one may still be lower."]}, "run_times": {"this_property": ["Our DFT code, r²SCAN single point with density of states (16 atoms, 196 k-points, 1,008-point k-mesh for the density of states): 2.3 min on 16 vCPUs (Intel Xeon)."]}}